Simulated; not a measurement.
{"material": "Cu(001) on Ta₂C(01−11) (anti-CdI₂ structure)", "family": "metal films on conducting carbides and nitrides", "design": {"metal": "Cu(001)", "substrate": "Ta2C(01-11)"}, "interface": "Cu(001) on Ta₂C(01−11) (anti-CdI₂ structure)", "metal_structure": "fcc", "model": "A clean film on a clean face, at 0 K. It is strained to a common cell with at least six of its atoms to a layer, and never to a smaller one or a multiple of that, even where the two lattices match, so it usually meets the face at many different sites. The work of adhesion is the work to part them, or twice the metal's surface energy if that is less. The contact angle follows from it by the Young–Dupré equation.", "method": "r²SCAN+rVV10 with PAW at 450 eV, in the DFT code. The learned potential PET-MAD searched for the face's reconstruction and the film's placing, and DFT relaxed the lowest that it found, with the ceramic's lower half held and the film's outer layers rigid. There is no dipole correction. Each material's crystal and surface energy, and an insulator's band edges, were calculated once beforehand, and aren't among this design's timed runs.", "check_against_measurements": {"summary": "The work of adhesion was compared with published wetting, mostly read at second hand (Samsonov 1980, Xiao 1996, Nicholas 1998, Frage 2002, and others). Nearly all is of liquid drops, whose works were divided by 0.78, the median ratio of the liquids' measured tensions to the calculated surface energies. Only six pairs on these crystals were scored, too few for a verdict. Changes between Ag, Cu, Co and Ni on TiN were 0.89 J/m² off, against 1.68 for predicting none. The one change of substrate was 2.7 J/m² off, against a single doubtful angle for Co on ZrN, so the least change is supported only for a change of metal. On TiN and TiC, Ag, Cu, Co and Sn came out 0.5 to 1.2 J/m² too high. Pairs that reacted in the laboratory or were disputed were left out, though some are allowed here, such as Co on TiC. The angle was not scored, and the height is unchecked. Those six are all on the rock salt structure. Two that were found later, Cu on Mo₂C and Ag on Ti₂SnC, were missed by 0.1 and 0.2 J/m². The second was calculated to wet fully, so its value is just twice silver's surface energy. The other structures are unchecked, as are films of Sb, Bi and compounds.", "properties": {"work of adhesion": {"bar": "missed, with an error in a change of 1.30 J/m² where at most 0.45 was allowed, on 4 independent changes where 8 were needed", "least_change_taken_as_resolved": "1.5 J/m²"}}}, "work_of_adhesion_J_per_m2": 3.41, "work_to_part_J_per_m2": 3.41, "work_to_part_before_sides_relax_J_per_m2": 3.95, "work_to_part_by_PET_MAD_J_per_m2": 2.9, "given_back_as_sides_relax_J_per_m2": {"film": 0.41, "ceramic": 0.13}, "contact_angle_degrees": 46, "metal_surface_energy_J_per_m2": 2.02, "ceramic_surface_energy_mean_of_both_faces_J_per_m2": 3.0, "first_layer_above_highest_ceramic_atom_angstrom": 1.99, "first_layer_to_nearest_ceramic_atom": {"Cu–Ta": {"least_angstrom": 2.52, "mean_angstrom": 2.66, "film_atoms": 11, "film_atoms_near_the_least": 10, "near_means_within_angstrom": 0.35}, "Cu–C": {"least_angstrom": 2.04, "mean_angstrom": 2.83, "film_atoms": 11, "film_atoms_near_the_least": 4, "near_means_within_angstrom": 0.35}}, "in_the_top_angstrom_of_a_cell_of_the_bare_face": "1 C and 2 Ta", "area_angstrom2": 69.7, "film_principal_strains": [0.0359, -0.035], "angle_as_laid_between_film_shortest_in_plane_bond_and_face_shortest_repeat_degrees": 12.0, "k_mesh": [5, 2, 1], "crystals": ["Ta₂C is indexed in P-3m1, with a = 3.103 Å, c = 4.933 Å, as DFT relaxed it. It started from the Crystallography Open Database's entry 8101059, which PET-MAD relaxed first."], "structure_relaxed_by_PET_MAD": {"cell_angstrom": [[1.551, 5.617, 0.0], [-10.86, 5.617, 0.0], [0.0, 0.0, 25.911]], "elements": ["Ta", "Ta", "Ta", "Ta", "C", "C", "C", "C", "Ta", "Ta", "Ta", "Ta", "Ta", "Ta", "Ta", "Ta", "C", "C", "C", "C", "Ta", "Ta", "Ta", "Ta", "Ta", "Ta", "Ta", "Ta", "C", "C", "C", "C", "Ta", "Ta", "Ta", "Ta", "Ta", "Ta", "Ta", "Ta", "C", "C", "C", "C", "Ta", "Ta", "Ta", "Ta", "Cu", "Cu", "Cu", "Cu", "Cu", "Cu", "Cu", "Cu", "Cu", "Cu", "Cu", "Cu", "Cu", "Cu", "Cu", "Cu", "Cu", "Cu", "Cu", "Cu", "Cu", "Cu", "Cu", "Cu", "Cu", "Cu", "Cu", "Cu", "Cu", "Cu", "Cu", "Cu", "Cu", "Cu", "Cu", "Cu", "Cu", "Cu", "Cu", "Cu", "Cu", "Cu", "Cu", "Cu"], "positions_angstrom": [[-6.205, 6.671, 5.564], [-3.102, 6.671, 5.564], [-9.308, 6.671, 5.564], [-1.551, 1.054, 5.564], [-7.757, 8.163, 5.5], [-4.654, 8.163, 5.5], [0.0, 2.546, 5.5], [-3.103, 2.546, 5.5], [-7.757, 4.025, 5.847], [-4.654, 4.025, 5.847], [-9.308, 9.642, 5.847], [-1.551, 4.025, 5.847], [-7.757, 7.942, 7.819], [-4.654, 7.942, 7.819], [-0.0, 2.325, 7.819], [-3.103, 2.325, 7.819], [-6.206, 9.474, 7.987], [-4.654, 3.856, 7.987], [-9.308, 9.474, 7.987], [-1.551, 3.856, 7.987], [-9.308, 5.385, 8.174], [-6.206, 5.385, 8.174], [-0.0, 5.385, 8.174], [-3.103, 5.385, 8.174], [-6.204, 9.249, 10.173], [-4.659, 3.618, 10.202], [-9.304, 9.239, 10.178], [-1.557, 3.618, 10.181], [-9.308, 5.156, 10.382], [-6.201, 5.164, 10.383], [-0.002, 5.144, 10.382], [-3.108, 5.145, 10.409], [-7.76, 6.68, 10.498], [-4.651, 6.681, 10.528], [-0.002, 1.05, 10.501], [-1.557, 6.662, 10.533], [-9.282, 4.992, 12.571], [-6.232, 5.028, 12.564], [0.034, 4.94, 12.551], [-3.123, 4.966, 12.588], [-7.774, 6.539, 12.72], [-4.686, 6.547, 12.76], [0.018, 0.843, 12.722], [-1.53, 6.439, 12.769], [-6.257, 8.03, 12.791], [-3.082, 7.94, 12.938], [-9.339, 7.978, 12.826], [-1.521, 2.308, 12.815], [-11.611, 11.767, 14.847], [-10.931, 9.069, 14.867], [-9.064, 11.931, 14.782], [-14.067, 13.375, 15.46], [-13.816, 11.011, 15.255], [-11.892, 14.311, 14.982], [-16.847, 15.285, 14.87], [-16.201, 12.464, 14.891], [-14.414, 15.62, 14.874], [-19.292, 14.962, 14.895], [-17.234, 17.866, 14.796], [-10.315, 13.009, 16.694], [-9.884, 10.449, 16.719], [-9.474, 7.801, 16.65], [-13.137, 15.018, 16.956], [-12.628, 12.402, 16.971], [-12.241, 9.904, 16.821], [-15.95, 16.948, 16.741], [-15.614, 14.477, 16.861], [-15.162, 11.89, 16.992], [-18.344, 16.495, 16.7], [-17.929, 13.838, 16.688], [-11.3, 11.403, 18.631], [-10.877, 8.85, 18.631], [-8.903, 11.914, 18.631], [-14.121, 13.446, 18.631], [-13.698, 10.892, 18.631], [-11.724, 13.956, 18.631], [-16.942, 15.488, 18.631], [-16.519, 12.935, 18.631], [-14.544, 15.999, 18.631], [-19.34, 14.978, 18.631], [-17.365, 18.042, 18.631], [-10.313, 12.935, 20.411], [-9.89, 10.382, 20.411], [-9.467, 7.829, 20.411], [-13.134, 14.978, 20.411], [-12.711, 12.424, 20.411], [-12.288, 9.871, 20.411], [-15.955, 17.02, 20.411], [-15.532, 14.467, 20.411], [-15.108, 11.914, 20.411], [-18.352, 16.51, 20.411], [-17.929, 13.956, 20.411]]}, "structure_relaxed_by_DFT": {"cell_angstrom": [[1.551, 5.617, 0.0], [-10.86, 5.617, 0.0], [0.0, 0.0, 25.911]], "elements": ["Ta", "Ta", "Ta", "Ta", "C", "C", "C", "C", "Ta", "Ta", "Ta", "Ta", "Ta", "Ta", "Ta", "Ta", "C", "C", "C", "C", "Ta", "Ta", "Ta", "Ta", "Ta", "Ta", "Ta", "Ta", "C", "C", "C", "C", "Ta", "Ta", "Ta", "Ta", "Ta", "Ta", "Ta", "Ta", "C", "C", "C", "C", "Ta", "Ta", "Ta", "Ta", "Cu", "Cu", "Cu", "Cu", "Cu", "Cu", "Cu", "Cu", "Cu", "Cu", "Cu", "Cu", "Cu", "Cu", "Cu", "Cu", "Cu", "Cu", "Cu", "Cu", "Cu", "Cu", "Cu", "Cu", "Cu", "Cu", "Cu", "Cu", "Cu", "Cu", "Cu", "Cu", "Cu", "Cu", "Cu", "Cu", "Cu", "Cu", "Cu", "Cu", "Cu", "Cu", "Cu", "Cu"], "positions_angstrom": [[-6.205, 6.671, 5.564], [-3.102, 6.671, 5.564], [-9.308, 6.671, 5.564], [-1.551, 1.054, 5.564], [-7.757, 8.163, 5.5], [-4.654, 8.163, 5.5], [0.0, 2.546, 5.5], [-3.103, 2.546, 5.5], [-7.757, 4.025, 5.847], [-4.654, 4.025, 5.847], [-9.308, 9.642, 5.847], [-1.551, 4.025, 5.847], [-7.757, 7.942, 7.819], [-4.654, 7.942, 7.819], [-0.0, 2.325, 7.819], [-3.103, 2.325, 7.819], [-6.206, 9.474, 7.987], [-4.654, 3.856, 7.987], [-9.308, 9.474, 7.987], [-1.551, 3.856, 7.987], [-9.308, 5.385, 8.174], [-6.206, 5.385, 8.174], [0.0, 5.385, 8.174], [-3.103, 5.385, 8.174], [-6.2, 9.254, 10.155], [-4.655, 3.628, 10.176], [-9.297, 9.242, 10.157], [-1.555, 3.623, 10.159], [-9.3, 5.164, 10.356], [-6.198, 5.173, 10.356], [0.001, 5.152, 10.352], [-3.102, 5.155, 10.38], [-7.752, 6.698, 10.485], [-4.643, 6.693, 10.514], [0.008, 1.059, 10.488], [-1.549, 6.67, 10.517], [-9.267, 5.007, 12.53], [-6.226, 5.048, 12.523], [0.045, 4.949, 12.51], [-3.124, 4.976, 12.565], [-7.764, 6.554, 12.707], [-4.67, 6.56, 12.743], [0.026, 0.849, 12.702], [-1.527, 6.433, 12.748], [-6.246, 8.056, 12.799], [-3.061, 7.963, 12.901], [-9.337, 7.996, 12.817], [-1.51, 2.315, 12.794], [-11.691, 11.741, 14.77], [-10.969, 9.111, 14.798], [-9.107, 11.889, 14.727], [-14.099, 13.296, 15.4], [-13.873, 10.952, 15.229], [-11.942, 14.287, 14.924], [-16.882, 15.358, 14.806], [-16.159, 12.296, 14.762], [-14.447, 15.498, 14.781], [-19.307, 14.995, 14.84], [-17.244, 17.889, 14.758], [-10.348, 12.994, 16.609], [-9.93, 10.446, 16.658], [-9.508, 7.797, 16.577], [-13.187, 14.979, 16.894], [-12.657, 12.378, 16.906], [-12.284, 9.877, 16.772], [-15.969, 16.932, 16.664], [-15.64, 14.445, 16.782], [-15.2, 11.867, 16.939], [-18.376, 16.506, 16.641], [-17.964, 13.846, 16.63], [-11.334, 11.382, 18.551], [-10.911, 8.829, 18.551], [-8.936, 11.893, 18.551], [-14.154, 13.425, 18.551], [-13.731, 10.872, 18.551], [-11.757, 13.936, 18.551], [-16.975, 15.468, 18.551], [-16.552, 12.914, 18.551], [-14.578, 15.978, 18.551], [-19.373, 14.957, 18.551], [-17.398, 18.021, 18.551], [-10.346, 12.914, 20.331], [-9.923, 10.361, 20.331], [-9.5, 7.808, 20.331], [-13.167, 14.957, 20.331], [-12.744, 12.404, 20.331], [-12.321, 9.851, 20.331], [-15.988, 17.0, 20.331], [-15.565, 14.446, 20.331], [-15.142, 11.893, 20.331], [-18.386, 16.489, 20.331], [-17.962, 13.936, 20.331]]}, "run_times": ["search of a film's placings with PET-MAD (92 atoms): 94 s on 16 vCPUs (AMD EPYC).", "r²SCAN+rVV10 relaxation of a slab, 5 runs (44 to 92 atoms): 21 to 336 s each on 16 vCPUs (AMD EPYC, Intel Xeon)."]}